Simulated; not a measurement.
{"series": "CCCCHO*, on the clean faces of conductors", "what_changes": "the face", "about": "These values are gathered from the members' own records, and the series may have further members that aren't given here. A pair of members is compared in the methods that have both. The methods disagree on it if two put it in opposite orders, each by more than any stated margin, and it's otherwise too close to tell if one is within that margin. Signs are counted likewise. A percentage is null where the mean size is within the margin. Agreement between methods doesn't show that they're right.", "quantities": [{"quantity": "the energy of 4 CH4(g) + H2O(g) → CCCCHO* + 8.5 H2(g), in eV", "methods_and_checks": ["Plane-wave PAW DFT. rev-vdW-DF2 made the structures and vibrations, from starts that learned potentials proposed, and r²SCAN+rVV10, optB88-vdW and RPBE are single points on those structures. optB88-vdW is close kin to rev-vdW-DF2, so their agreement shows little, and RPBE has no dispersion, so it binds large fragments too weakly. A star marks what is adsorbed. Each fragment is alone in its cell on a clean face, where a film that grows is crowded and rough. Energies are electronic, with no zero-point energy unless they say so. Against 9 binding energies of H, O and small molecules on Ru, Rh and Ir, derived from measurements, the mean absolute error was 0.33 eV (29% of the mean size) in rev-vdW-DF2, 0.49 (43%) in r²SCAN+rVV10, 0.33 (29%) in optB88-vdW and 0.29 (25%) in RPBE. In rev-vdW-DF2, all of them were too strong. RPBE's error is mostly that of NH₃ and two alkanes, which it binds too weakly or not at all. In rev-vdW-DF2, 7 differences between them of over 0.2 eV (0.61 on average) were 25% off, and 100% had the right sign. So rev-vdW-DF2 missed our pass mark (0.2 eV and 25%, with differences under 50% off and 85% right in sign). Trends between faces are barely tested. No measured case had a halogen, a precursor or a large ligand, or was on Mo or a compound."], "members": [{"member": "Mo(110)", "rev-vdW-DF2": 3.4, "r²SCAN+rVV10": 3.82, "optB88-vdW": 3.46, "RPBE": 5.08}, {"member": "Ru(10-11)", "rev-vdW-DF2": 4.35, "r²SCAN+rVV10": 4.87, "optB88-vdW": 4.44, "RPBE": 5.96}], "agreement": {"margin": 0.05, "all methods but RPBE": {"on_each_member's_sign": {"agree": 2, "disagree": 0}, "on_each_pair's_order": {"agree": 1, "disagree": 0}}, "all methods": {"on_each_member's_sign": {"agree": 2, "disagree": 0}, "on_each_pair's_order": {"agree": 1, "disagree": 0}}, "r²SCAN+rVV10 against rev-vdW-DF2": {"on_each_member's_sign": {"agree": 2, "disagree": 0}, "on_each_pair's_order": {"agree": 1, "disagree": 0}, "mean_difference": 0.47, "mean_absolute_difference_as_percent_of_the_mean_size": 12.1, "mean_absolute_difference_in_changes_between_members_as_percent_of_their_mean_size": 10.5}, "optB88-vdW against rev-vdW-DF2": {"on_each_member's_sign": {"agree": 2, "disagree": 0}, "on_each_pair's_order": {"agree": 1, "disagree": 0}, "mean_difference": 0.075, "mean_absolute_difference_as_percent_of_the_mean_size": 1.9, "mean_absolute_difference_in_changes_between_members_as_percent_of_their_mean_size": 3.2}, "RPBE against rev-vdW-DF2": {"on_each_member's_sign": {"agree": 2, "disagree": 0}, "on_each_pair's_order": {"agree": 1, "disagree": 0}, "mean_difference": 1.65, "mean_absolute_difference_as_percent_of_the_mean_size": 42.5, "mean_absolute_difference_in_changes_between_members_as_percent_of_their_mean_size": 7.4}}}]}